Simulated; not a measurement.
{"formula": "CsK2IrH6", "space_group": "Fm-3m", "property": "refractive index and optical absorption", "method": {"name": "r²SCAN by independent particles, moved to HSE06's gap, without excitons, local fields, phonons or spin–orbit coupling", "program": "dft", "known_error": "In our tests on 54 crystals with direct gaps over 1.2 eV, it missed the refractive index measured below the gap by 3% on average, while Abbe numbers were about a quarter too high, and absorption near the edge was often only half the measured."}, "notes": ["If p, d or f levels of Ir form a band edge, spin–orbit coupling mixes them, which can brighten a weak or forbidden transition, though not one that parity forbids.", "If this gap lies between the filled and the empty d levels of Ir, excitations within that shell can absorb light far below it.", "The onsets share the error of HSE06's gap. In our tests on nine compounds of Pd, Pt or Ir without moments, none an oxide, fluoride or chloride, HSE06 missed the measured gap by 0.3 eV on average, either way.", "The remaining notes are on the crystal's structure and ground state.", "The gap in r²SCAN is typically 20 to 30% too narrow, by our tests.", "With spin–orbit coupling a gap in r²SCAN is usually too narrow, so it needn't be nearer the real one than the gap without."], "caution": "Some of these results are doubtful; see the notes after them.", "structure": {"cell": {"a": 8.717}, "sites": [["Cs", "4a", 0, 0, 0], ["K", "8c", 0.25, 0.25, 0.25], ["Ir", "4b", 0.5, 0.5, 0.5], ["H", "24e", 0.3092, 0, 0]], "relaxed_in": "r²SCAN", "starting_structure": "a calculated one from the Alexandria database"}, "values": {"refractive_index_at_long_wavelengths": 1.84, "electronic_permittivity": 3.39, "refractive_index_at_589_nm": 1.89, "abbe_number": 25, "onset_of_direct_absorption_at_1_per_μm_eV": 4.98, "onset_above_band_gap_eV": 0.25, "onset_of_direct_absorption_at_10_per_μm_eV": 5.16, "direct_absorption_at_589_nm_per_μm": 0, "efficiency_of_an_ideal_solar_cell_0.5_μm_thick_by_direct_absorption_percent": 0.0}, "ground_state": {"method": "r²SCAN", "program": "dft", "energy_above_hull_meV_per_atom": 43, "magnetic_order": "none"}, "notes_on_the_results": {"notes": ["Every transition is moved up by 0.82 eV, which makes the least direct gap 4.73 eV, as in HSE06. That is also its band gap, to within 0.02 eV.", "The transition across r²SCAN's least direct gap, at X, is forbidden or nearly so: its Kane energy 2|p|²/m is under 0.01 eV. The first transition at that point whose mean Kane energy is 1 eV or more lies 0.92 eV higher.", "Up to 12 eV, the mean ε₂, smoothed by 0.1 eV, has 5 peaks, of which the lowest in energy and the most prominent are 9.2 at 6.3 eV, 3.2 at 8.4 eV, 2.3 at 9.4 eV and 1.8 at 10.5 eV.", "Spin–orbit coupling, which is left out, narrows the least direct gap by 0.39 eV, and may move the onsets by as much."]}, "run_times": {"this_property": ["HSE06 single point with band energies (10 atoms, 3×3×3 k-mesh, bands at 4 k-points): 8 s on 16 vCPUs (Intel Xeon).", "r²SCAN single point with independent-particle optics (10 atoms, 5×5×5 k-mesh, 65 bands, k·p interpolation between the k-points): 14 s on 4 vCPUs (Intel Xeon).", "r²SCAN single point with independent-particle optics (10 atoms, 5×5×5 k-mesh, 1 k-point for the optics, 25 empty bands): 4 s on 4 vCPUs (AMD EPYC).", "Together these used 3.3 vCPU-minutes."]}}